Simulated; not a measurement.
{"material": "Pm-3m SrMg(100) on Fm-3m ThSe(100)", "family": "joints between two conductors", "design": {"substrate": "ThSe", "film": "SrMg", "fit": 1}, "method": "One abrupt interface between two stoichiometric slabs in vacuum, at 0 K, with the film strained to the substrate. Indices are on the axes of each space group's standard setting. Each crystal was relaxed beforehand in r²SCAN+rVV10 in VASP. The learned potential PET-MAD ranked its faces and endings, and with D3 chose the arrangement, and but for magnetic metals and some other magnets set the film's thinning and inner displacements and each slab's far face, which DFT holds as they are. r²SCAN+rVV10 in our DFT code (PAW, 480 eV, dipole correction) relaxed up to 6 Å on each side of the interface, and the same atoms of each slab alone, for up to three pairs of endings. The values are those of the pair with the highest work of separation less the cost of its two cuts, which is the potential's less what the bare slabs gain in DFT.", "check_against_measurements": {"summary": "The works were compared with published values for 30 pairs. The 6 pairs of solid elements, whose values rest on estimated surface energies, were 0.27 J/m² off (root mean square), but the 24 of a metal on a carbide, nitride or boride, mostly measured as liquid drops and then raised by 28% (the median by which the solid metals' calculated surface energies exceed their liquids' measured surface tensions), were 1.3 J/m² too high on average, and their differences hardly beat predicting none (1.15 against 1.26 J/m²). The work functions of 41 faces, nearly all of elements, were 0.31 eV off, and 0.11 eV too low on average. Works between other compounds, and the distance, are unchecked. About a fifth of the library was added after this comparison: most of its magnets, ordered alloys and semimetals, every crystal of over 24 atoms, and those with Pr, Nd or a noble gas.", "properties": {"work of separation": {"bar": "missed, with an error in a change of 1.18 J/m², against a bar of 0.45 and 1.44 for predicting no change", "least_change_taken_as_resolved": "1.45 J/m²"}, "contact potential": {"bar": "missed, with an error in a change of 0.41 eV, against a bar of 0.30 and 0.82 for predicting no change", "least_change_taken_as_resolved": "0.45 eV"}}}, "warnings": ["Nothing tests how far the two crystals would react in time, or whether this interface could be grown. Other faces, endings or oxygen contents can give very different values."], "caution": "Some of these results are doubtful; see the notes after them.", "substrate": {"formula": "ThSe", "space_group": "Fm-3m", "lattice_lengths_A": [5.926, 5.926, 5.926], "face": "(100)", "cells_in_the_ending": 1, "outer_planes_before_relaxing": "ThSe, ThSe at 3.0 Å", "on_the_relaxed_bare_face": "each element's outermost atom lies at a depth of 0.0 Å for Se and 0.6 Å for Th", "bare_work_function_eV": 2.68}, "film": {"formula": "SrMg", "space_group": "Pm-3m", "lattice_lengths_A": [4.179, 4.179, 4.179], "face": "(100)", "cells_in_the_ending": 1, "outer_planes_before_relaxing": "Sr, Mg at 2.1 Å", "on_the_relaxed_bare_face": "each element's outermost atom lies at a depth of 0.0 Å for Sr and 2.1 Å for Mg", "note": "The lattice lengths are the unstrained crystal's, and the bare levels the strained film's.", "bare_work_function_eV": 2.8}, "fit": "1 cell of SrMg(100) on 1 of ThSe(100), with [001] along [011], in 17.6 Å² and 14 atoms; the film is strained by +0.3% and +0.3% in the plane and −0.6% along its normal", "values": {"work_of_separation_J_per_m2": 0.98, "shortest_distance_across_A": 3.04, "contact_potential_eV": 0.11}, "standard_errors": {"work_of_separation_J_per_m2": 0.03, "contact_potential_eV": 0.33, "shortest_distance_across_A": 0.06}, "definitions": {"work_of_separation_J_per_m2": "The energy to part the interface into two relaxed slabs, with the film still strained.", "shortest_distance_across_A": "The shortest distance between an atom of the substrate and one of the film.", "contact_potential_eV": "The film's work function less the substrate's, on the bare faces that join.", "standard_errors": "Rough allowances for tied endings, a field in a slab, charge in r²SCAN's bands or a semimetal's gap on the k-mesh. They aren't statistical, and leave out the method's own error."}, "search": ["the learned potential PET-MAD, with D3's dispersion, relaxed 32 placings of 2 pairs of endings, and has a work of separation of 0.81 J/m² for this one", "ThSe ends, before relaxing and in one cell of its face, in ThSe, ThSe at 3.0 Å", "SrMg ends, before relaxing and in one cell of its face, in Sr, Mg at 2.1 Å"], "other_endings": ["in the same DFT with SrMg ending in Mg, Sr at 2.1 Å, which ranks 0.06 J/m² behind: contact potential +0.78 eV and work of separation 0.92 J/m², with a bare work function of 3.46 eV for SrMg and Mg–Se nearest across (its joined cell's furthest atom, of Mg, moved 0.34 Å)", "another pair of endings ties with the first, in this ranking or in the potential's alone, so its values could have come first"], "bonding": "shortest distance across 3.04 Å (Sr–Se, the film's atom first); contacts within 1.17 times their covalent radii and 0.7 Å of both atoms' shortest: Sr–Se 5.7 per nm² at 3.04 Å", "structure": {"cell_A": [[4.191, 0.0, 0.0], [0.0, 4.191, 0.0], [0.0, 0.0, 35.84]], "symbols": "Th Se Th Se Th Se Th Se Mg Sr Mg Sr Mg Sr", "substrate_atoms": 8, "positions_from_the_learned_potential_A": [[2.12, 2.02, 7.15], [0.02, 4.12, 6.55], [0.01, 4.16, 9.64], [2.11, 2.06, 10.01], [2.15, 2.11, 13.05], [0.04, 0.01, 12.68], [0.2, 0.19, 15.64], [2.3, 2.29, 16.03], [0.13, 0.16, 29.29], [2.23, 2.25, 27.26], [0.14, 0.16, 25.18], [2.23, 2.26, 23.12], [0.14, 0.16, 21.04], [2.23, 2.27, 18.99]], "relaxed_positions_A": [[2.12, 2.02, 7.15], [0.02, 4.12, 6.55], [0.01, 4.16, 9.64], [2.11, 2.06, 10.01], [2.16, 2.14, 12.97], [0.06, 0.04, 12.64], [0.12, 0.13, 15.65], [2.21, 2.22, 15.97], [0.14, 0.17, 29.17], [2.24, 2.26, 27.14], [0.15, 0.17, 25.05], [2.24, 2.27, 23.07], [0.15, 0.17, 21.04], [2.24, 2.27, 19.01]], "largest_force_eV_per_A": 0.014}, "notes_on_the_results": {"warnings": ["In the joined cell, through much of the slab of ThSe, some distances between neighbours have changed by about 0.3 Å beyond any strain, so it may no longer have the structure that is named."]}, "run_times": ["structure search with the learned potential PET-MAD and D3 (14 atoms): 59 s on 16 vCPUs (AMD EPYC).", "r²SCAN+rVV10 relaxation of a slab in our DFT code (14 atoms): 111 s on 16 vCPUs (Intel Xeon).", "r²SCAN+rVV10 single point of a slab in our DFT code, 3 runs (8 to 14 atoms): 10 to 34 s each on 16 vCPUs (AMD EPYC).", "r²SCAN+rVV10 relaxation of a slab in our DFT code, 2 runs (8 to 14 atoms): 20 to 34 s each on 16 vCPUs (AMD EPYC).", "r²SCAN+rVV10 relaxation of a slab in our DFT code, 2 runs (6 atoms): 20 to 21 s each on 16 vCPUs (AMD EPYC, Intel Xeon).", "r²SCAN+rVV10 single point of a slab in our DFT code, 2 runs (6 atoms): 10 to 14 s each on 16 vCPUs (AMD EPYC)."]}